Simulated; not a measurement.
{"formula": "Sr3Au4Zn7", "space_group": "C2/m", "property": "plasma frequency and Fermi velocity", "method": {"name": "r²SCAN", "program": "The DFT code and BoltzTraP2 26.3.1", "known_error": "In our tests on 28 metals, its plasma frequencies missed the measured ones by 13% in the median and were mostly too high, most of all in the magnets Fe and FeSn, at 1.7 and 2.6 times the measured."}, "notes": ["BoltzTraP2 interpolated the bands from 1504 irreducible k-points. The sums over the Fermi surface are at 300 K, without spin–orbit coupling. The plasma frequency is Drude's, unscreened. All electrons are taken to have one mean free path λ, which isn't calculated. Correlations that make electrons heavier are left out."], "structure": {"cell": {"a": 16.373, "b": 4.39, "c": 9.438, "beta": 121.21}, "sites": [["Sr", "2a", 0, 0, 0], ["Sr", "4i", 0.2937, 0, 0.3186], ["Au", "4i", 0.125, 0, 0.8305], ["Au", "4i", 0.3607, 0, 0.7345], ["Zn", "2c", 0, 0, 0.5], ["Zn", "4i", 0.1082, 0, 0.3859], ["Zn", "4i", 0.3221, 0, 0.9843], ["Zn", "4i", 0.4916, 0, 0.3162]], "relaxed_in": "r²SCAN", "starting_structure": "a calculated one from the Alexandria database"}, "values": {"plasma_frequency_eV": 4.14, "rms_fermi_velocity_1e5_m_per_s": 5.91, "resistivity_times_mean_free_path_1e-16_ohm_m2": 18.6, "lowest_plasma_frequency_eV": 3.52, "highest_plasma_frequency_eV": 5.13, "resistivity_times_mean_free_path_along_best_axis_1e-16_ohm_m2": 12.1, "resistivity_times_mean_free_path_along_worst_axis_1e-16_ohm_m2": 26.5}, "ground_state": {"method": "r²SCAN", "program": "dft", "energy_above_hull_meV_per_atom": 31, "magnetic_order": "none"}, "notes_on_the_results": {"notes": ["The plasma frequency is 5.13 eV along b, 3.56 along c and 3.52 normal to the bc plane, with a root mean square of 4.14. On their own k-mesh, these sums have 0.39 states per eV and atom at the Fermi level.", "The resistivity times λ is 12.1 × 10⁻¹⁶ Ω m² along b, 24.8 at 4° from [10−1] and 26.5 at 25° from the normal to the ab plane, with a harmonic mean of 18.6."]}, "run_times": {"this_property": ["r²SCAN single point with band energies, 8 runs (14 atoms, 144 k-points): from 16 s (bands at 85 k-points) to 55 s (bands at 752 k-points) on 16 vCPUs (AMD EPYC), summing to 5.3 min.", "BoltzTraP2, band interpolation and Boltzmann transport, 4 runs (14 atoms, 7 bands): from 3 s (85 irreducible k-points) to 13 s (1,504 irreducible k-points) on 4 vCPUs (AMD EPYC), summing to 27 s.", "Together these used 86 vCPU-minutes."]}}